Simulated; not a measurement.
{"formula": "V2Se3", "space_group": "C2/c", "property": "electric field gradients and quadrupole couplings", "method": {"name": "r²SCAN", "program": "dft", "known_error": "In our tests on 74 crystals, none a known magnet or with a U, 83 quadrupole couplings lay typically 10% from the measured ones, but small ones can be far off, and in four salts with nearly degenerate d orbitals Fe's Mössbauer splittings were mostly 1.6 to 3 times too large."}, "notes": ["The gradients are for atoms at rest. Vzz is the tensor's principal value of largest size. A coupling is the size of eQVzz/h, for the isotope's tabulated quadrupole moment Q (Stone, IAEA, INDC(NDS)-0833, 2021). A site's number counts its element's sites in the structure's order.", "The gradients are those of the magnetic state, whose order, uneven filling of the orbitals or slight distortion can give a site a gradient or an asymmetry that the structure's symmetry forbids. Where it makes a site's atoms differ, the largest is given. An NQR line leaves out the hyperfine field of that order, which would split it.", "The remaining notes are on the crystal's structure and ground state.", "Without a U, r²SCAN can turn an insulating sulfide or selenide with moments into a metal, as r²SCAN did GaV₄S₈ in our tests, though most such metals had no gap in HSE06 either.", "r²SCAN can give a metal moments that are too large, or that the real one lacks, and can choose the wrong order.", "r²SCAN's large moments on V made several metals' volumes over 5% too large in our tests."], "caution": "Some of these results are doubtful; see the notes after them.", "structure": {"cell": {"a": 11.203, "b": 6.223, "c": 6.904, "beta": 123.8}, "sites": [["V", "8f", 0.08, 0.2343, 0.0132], ["Se", "4e", 0, 0.4269, 0.25], ["Se", "8f", 0.1697, 0.0858, 0.7725]], "relaxed_in": "r²SCAN", "starting_structure": "a calculated one from the Alexandria database"}, "values": {"sites": {"V": {"Vzz_1e21_V_per_m2": -3.45, "asymmetry": 0.52, "Vzz_axis": "at 87° to its shortest bond (to Se)", "isotope": "51V", "quadrupole_coupling_size_MHz": 4.34, "highest_NQR_line_MHz": 0.905}, "Se1": {"Vzz_1e21_V_per_m2": -4.93, "asymmetry": 0.44}, "Se2": {"Vzz_1e21_V_per_m2": -6.16, "asymmetry": 0.78}}}, "ground_state": {"method": "r²SCAN", "program": "dft", "energy_above_hull_meV_per_atom": 33, "magnetic_order": "ferromagnetic"}, "notes_on_the_results": {"notes": ["By Löwdin's projections, V's d orbitals hold 3.74 electrons, and dxy + dx²−y² − (dxz + dyz)/2 − dz² is −0.21, with z along the axis of Vzz. These counts move charge from anions to cations, so they compare only between sites with like neighbours, and to about 0.03 electron. A positive imbalance makes Vzz more positive, but uneven p orbitals, which aren't counted, often outweigh it.", "At Se1 and Se2, a coarser mesh of k-points may change the gradient by up to a quarter, or by 0.04 × 10²¹ V/m² where it is small.", "The remaining notes are on the crystal's structure and ground state.", "Another structure of this formula, one built by analogy in space group P-1, lies 29 meV per atom below the crystal."]}, "run_times": {"this_property": ["r²SCAN single point with electric field gradients, 2 runs (10 atoms, spin-polarised): 68 s (900 k-points) and 1.8 min (1,960 k-points) on 16 vCPUs (AMD EPYC).", "r²SCAN single point (10 atoms, 448 k-points, spin-polarised): 32 s on 16 vCPUs (AMD EPYC).", "Together these used 56 vCPU-minutes."]}}